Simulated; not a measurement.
{"formula": "Fr3RbNa2Bi2", "space_group": "P3m1", "property": "spin–orbit splittings at the band edges", "method": {"name": "r²SCAN with spin–orbit coupling", "program": "dft", "known_error": "In our tests on 11 semiconductors with no atom heavier than tellurium, r²SCAN's split-off energies were typically 5% under the measured ones (in Carrier and Wei, arXiv:cond-mat/0403409), while its gaps are usually too narrow, and its spin splittings have had only one test against measurement (Sakano et al., arXiv:1205.3005)."}, "notes": ["The bands, and so the gap, were made self-consistent with spin–orbit coupling, with no atom moved.", "The remaining notes are on the crystal's structure and ground state.", "Nearly all the compounds of Fr from which the hull is built are copies of like elements' compounds, so a missing competing phase is likelier than usual.", "Without spin–orbit coupling, the gap in r²SCAN+rVV10 of a compound of Pb, Bi or Po can be far wider than the real one, as it is in PbTe and Bi₂Te₃.", "With spin–orbit coupling a gap in r²SCAN+rVV10 is usually too narrow, so it needn't be nearer the real one than the gap without."], "structure": {"cell": {"a": 5.85, "c": 12.823}, "sites": [["Fr", "1a", 0, 0, 0], ["Fr", "1a", 0, 0, 0.3289], ["Fr", "1b", "1/3", "2/3", 0.5103], ["Rb", "1b", "1/3", "2/3", 0.8301], ["Na", "1c", "2/3", "1/3", 0.1627], ["Na", "1c", "2/3", "1/3", 0.6815], ["Bi", "1a", 0, 0, 0.6781], ["Bi", "1b", "1/3", "2/3", 0.1633]], "relaxed_in": "r²SCAN+rVV10", "starting_structure": "a guess, made by putting other elements into another crystal's structure, with its cell estimated from like compounds, by learned potentials and a fit to DFT's volumes"}, "values": {"r²SCAN_gap_without_the_coupling_eV": 0.21, "r²SCAN_gap_with_the_coupling_eV": 0.0}, "ground_state": {"method": "r²SCAN+rVV10", "program": "dft", "energy_above_hull_meV_per_atom": 8, "magnetic_order": "none"}, "notes_on_the_results": {"notes": ["With the coupling any gap is under 0.05 eV in this functional, so there are no band edges to tell of.", "The remaining notes are on the crystal's structure and ground state.", "Spin–orbit coupling takes the ground state's density of states at the Fermi level from 0.00 to 0.04 per eV per atom."]}, "run_times": {"this_property": ["r²SCAN single point, 2 runs (8 atoms): 18 s (36 k-points) and 40 s (144 k-points) on 4 vCPUs (Intel Xeon).", "r²SCAN single point with band energies (8 atoms, 81 k-points, bands at 77 k-points): 47 s on 16 vCPUs (Intel Xeon).", "r²SCAN single point with band energies (8 atoms, 81 k-points, bands at 17 k-points): 51 s on 4 vCPUs (Intel Xeon).", "r²SCAN+SOC single point with band energies (8 atoms, 75 k-points, with a search for the band edges over many further k-points): 10 min on 16 vCPUs (Intel Xeon).", "Together these used 3.1 vCPU-hours."]}}